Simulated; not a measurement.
{"formula": "TiV3Ga2C2", "space_group": "P3m1", "property": "electron–phonon coupling and superconductivity", "method": {"name": "Harmonic phonons and their coupling to the electrons by linear response in r²SCAN, without spin–orbit coupling, and then the isotropic Eliashberg equations, with an assumed μ* of 0.13, the conventional value (arXiv:cond-mat/9604124), which we take at the phonons' root mean square energy", "program": "dft", "known_error": "In our tests on 39 superconductors it gave 0.3 to 5.5 times the measured transition temperature, and typically 1.3 times, on 20 its λ was typically 1.5 times the value inferred from experiment, and a few metals that hardly superconduct, or don't, got transitions of up to 12 K."}, "notes": ["The mesh of phonons stands for a supercell 12 Å wide. The electrons' smearing of 0.4 eV, with which the phonons were calculated, can hide a weak charge-density wave. For the sums over the Fermi surface, the phonons and their coupling were interpolated onto a much denser mesh.", "With an eighth of the points on the mesh for the Fermi surface, λ comes out within 1%. The full mesh's density of states is within 3% of the converged one. The phonons' own mesh wasn't refined. At q = (0, 0, 0.5) and q = (0.5, 0, 0.5) in the reciprocal axes of the cell that is given, where a distortion would double the primitive cell, the phonons are merely interpolated, so an instability there could be missed.", "A transition temperature of zero means that none was found down to 0.1 K."], "values": {"electron_phonon_coupling_lambda": 0.25, "lambda_by_the_element_that_moves": {"Ti": 0.03, "V": 0.12, "Ga": 0.07, "C": 0.03}, "three_lowest_branches_share_of_lambda_percent": 16, "most_strongly_coupled_share_of_the_zone_that_gives_half_of_lambda_percent": 43, "superconducting_temperature_K": 0.0, "superconducting_temperature_at_other_mu_star_K": {"0.10": 0, "0.16": 0}, "superconducting_temperature_anisotropic_K": 0.0, "sommerfeld_coefficient_with_phonon_enhancement_mJ_per_K2_per_mol_of_formula_units": 9.9, "states_of_both_spins_at_fermi_level_per_eV_per_atom": 0.42, "plasma_energy_eV": 3.0, "root_mean_square_fermi_speed_1e6_m_per_s": 0.31, "coupling_weighted_logarithmic_mean_phonon_energy_meV": 30, "coupling_weighted_root_mean_square_phonon_energy_meV": 40, "lambda_times_mean_square_phonon_energy_meV2": 410, "phonon_energy_below_which_half_of_lambda_lies_meV": 32, "highest_phonon_energy_meV": 89}, "structure": {"cell": {"a": 2.945, "c": 12.966}, "sites": [["Ti", "1a", 0, 0, 0], ["V", "1a", 0, 0, 0.3321], ["V", "1b", "1/3", "2/3", 0.4998], ["V", "1b", "1/3", "2/3", 0.8227], ["Ga", "1a", 0, 0, 0.6611], ["Ga", "1b", "1/3", "2/3", 0.1706], ["C", "1c", "2/3", "1/3", 0.4156], ["C", "1c", "2/3", "1/3", 0.9072]], "relaxed_in": "r²SCAN", "starting_structure": "a calculated one, made by putting other elements into a structure from the Materials Project or the Crystallography Open Database and relaxing it with the learned potential PET-OMat"}, "ground_state": {"method": "r²SCAN", "program": "dft", "energy_above_hull_meV_per_atom": 2, "magnetic_order": "none"}, "run_times": {"this_property": ["r²SCAN single point, 2 runs (8 atoms): 6 s (128 k-points) and 30 s (972 k-points) on 4 vCPUs (Intel Xeon).", "r²SCAN relaxation (8 atoms, 441 k-points, 3 steps): 9 s on 4 vCPUs (Intel Xeon 6975P-C).", "r²SCAN DFPT electron–phonon coupling with its ground state, Boltzmann resistivity and Eliashberg equations (8 atoms, 432 k-points, 16-point q-mesh, 8,192-point fine k- and q-mesh): 21 min on 60 vCPUs (Intel Xeon).", "Together these used 21 vCPU-hours."]}}